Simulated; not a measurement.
{"formula": "CH10AlFN2O6P2", "space_group": "Cmcm", "property": "point defect", "of": {"defect": "F vacancy"}, "method": {"name": "r²SCAN+rVV10 supercell at one k-point, searched from several starting structures in PBEsol, corrected for its size, and set against HSE06's band edges", "program": "VASP 6.6.1, with our DFT code for the band edges and the permittivity, and pydefect 0.10.1 for the correction", "known_error": "Seven anion vacancies' levels were 0.6 eV from measured ones on average; formation energies were 0.5 eV off for Schottky and Frenkel pairs, nearly all in halides, and a like calculation of neutral oxygen vacancies was 0.8 eV off."}, "notes": ["Charges from +1 to −1 were calculated, in a supercell of 92 atoms whose images lie 9.1 Å apart. There, at one mean-value k-point, away from Γ, VASP relaxed seven defect structures with PBEsol, and then, with r²SCAN+rVV10, the best at each charge that the defect held. A relaxation stops, often at its first step in the second functional, once it is predicted to gain under 4 meV more in the first or 8 meV in the second, and that gain is counted. One that runs out of steps may have up to 50 meV left. The size correction (after Kumagai and Oba) uses a static permittivity of 4.6 to 5.6 by axis.", "The remaining notes are on the crystal's structure and ground state.", "The gap in r²SCAN+rVV10 is typically 20 to 30% too narrow, by our tests."], "caution": "Some of these results are doubtful; see the notes after them.", "values": {"host_band_gap_eV": 7.34, "stable_charges": [1, 0, -1], "further_charges_may_be_stable": true, "transition_levels": [{"charges": "+1/0", "above_valence_band_eV": 5.33, "below_conduction_band_eV": 2.01}, {"charges": "0/-1", "above_valence_band_eV": 5.96, "below_conduction_band_eV": 1.38}], "formation_energy_with_fermi_level_at_valence_band_top_eV": {"+1": -1.79, "0": 3.53, "-1": 9.49}, "formation_energy_with_fermi_level_in_mid_gap_eV": 1.87, "growth_for_these_energies": {"chemical_potentials_from_elements_at_0_K_eV": {"F": -3.79}, "in_equilibrium_with": ["elemental C", "N₂ gas at 1000 K and 1 bar", "elemental P", "solid AlF₃ from the Materials Project", "solid AlPO₄ from the Materials Project", "solid AlP₃O₉ from the Materials Project"]}, "opposite_growth": {"chemical_potentials_from_elements_at_0_K_eV": {"F": -3.79}, "in_equilibrium_with": ["elemental C", "N₂ gas at 1000 K and 1 bar", "solid NH₄AlF₄ from the Materials Project", "solid AlF₃ from the Materials Project", "solid AlP₃O₉ from the Materials Project"], "adds_to_formation_energy_eV": 0.01}, "unpaired_electrons": {"+1": 0, "0": 1, "-1": 0}, "capture_of_a_carrier": {"charge_before": 0, "captures": "hole", "zero_phonon_line_eV": 5.33, "relaxation_energy_eV": 1.88, "mean_phonon_energy_meV": 74, "huang_rhys_factor": 25.5, "classical_barrier_to_nonradiative_capture_eV": 1.58, "emission_peak_if_radiative_eV": 3.44, "emission_width_at_300_K_eV": 0.93}}, "structure": {"cell": {"a": 16.613, "b": 7.374, "c": 7}, "sites": [["N", "8g", 0.1782, 0.238, 0.25], ["H", "8f", 0, 0.5167, 0.6261], ["H", "8g", 0.1764, 0.3792, 0.25], ["H", "8g", 0.2373, 0.1919, 0.25], ["H", "16h", 0.1477, 0.1944, 0.1301], ["Al", "4a", 0, 0, 0], ["C", "4c", 0, 0.5726, 0.25], ["P", "8g", 0.0885, 0.7166, 0.25], ["O", "8g", 0.1652, 0.6086, 0.25], ["O", "16h", 0.0807, 0.1639, 0.5701], ["F", "4c", 0, 0.0935, 0.25]], "relaxed_in": "r²SCAN+rVV10", "starting_structure": "a measured one from the Crystallography Open Database"}, "ground_state": {"method": "r²SCAN+rVV10", "program": "our DFT code", "energy_above_hull_meV_per_atom": 0, "magnetic_order": "none"}, "notes_on_the_results": {"notes": ["Aligned by the mean electrostatic potential, HSE06's valence-band top lies 0.71 eV below r²SCAN+rVV10's, and its conduction-band bottom 0.45 eV above r²SCAN+rVV10's, whose gap is 6.17 eV with the supercell's settings. Unless it is said below, a deep level stays put while those edges move, so its depth changes by that edge's shift.", "At a charge of +1, its 2 nearest Al (at first 1.88 Å away) move about 0.3 Å outwards. At a charge of 0, with one unpaired electron and 43% of the atoms' spin on two Al, its 2 nearest Al (at first 1.88 Å away) move by under 0.05 Å on average. At a charge of −1, its 2 nearest Al (at first 1.88 Å away) move about 0.4 Å inwards.", "By these energies the crystal can't form from F₂, H₂, N₂ and O₂ at 1000 K and 1 bar (−1.09 eV for F, −0.71 eV for H, −1.03 eV for N and −1.10 eV for O), so the growth that needs the least of those gases is taken, whether or not it is the best.", "At a charge of 0 the defect can capture a hole from the valence-band top, which frees 5.33 eV. The atoms then move, by 2.7 amu^½ Å in mass-weighted distance, and give 1.88 eV to phonons, so the emission peaks at 3.44 eV. Of that relaxation, 0.45 eV is the correction for the cell's size, mostly for the ions' polarisation beyond it. The motion and its forces are only those within the cell. By the forces that set off that motion, the phonons' mean energy is 74 meV, and so the Huang–Rhys factor is 25. That makes the band 0.88 eV wide at half its height in the cold, and 0.93 eV at 300 K. The two states' parabolas cross 1.6 eV up, which is the classical barrier to capture without light. Any error in HSE06's gap passes into these energies. Stiff modes rule the phonons' mean energy, so the Huang–Rhys factor is a lower bound. The hole is taken from its band's edge, though by this method it first traps itself in this crystal, by 1.06 eV, which would lower the zero-phonon line by as much. In our tests in GaN, this method's emission peaks were 0.15 to 0.9 eV too low.", "With the Fermi level at the conduction-band bottom, O on F's site and a distant vacancy of O together cost 1.5 eV less, so there this vacancy may turn into such a pair.", "With the Fermi level less than 1.79 eV above the valence-band top its energy is below zero, so it would form until it had pushed the Fermi level back.", "HSE06 often makes so wide a gap too narrow, by a few tenths of an eV or, in the widest, by over 2 eV, so levels may lie further from one edge or both than is given, and one just inside the true gap may be missed. The edges' error also passes into the formation energies of charged states, and of those with a shallow or localised carrier."]}, "run_times": {"this_property": ["Our DFT code, r²SCAN single point (46 atoms, 24 k-points): 11 s on 4 vCPUs (AMD EPYC).", "Our DFT code, r²SCAN single point (46 atoms, 90 k-points): 11 s on 16 vCPUs (AMD EPYC).", "Our DFT code, r²SCAN single point with band energies, 2 runs (46 atoms, 24 k-points): 8 s (bands at 18 k-points) and 11 s (bands at 33 k-points) on 16 vCPUs (AMD EPYC).", "Our DFT code, HSE06 single point with band energies (46 atoms, 3×3×3 k-mesh, bands at 2 k-points): 2.1 min on 16 vCPUs (AMD EPYC).", "Our DFT code, r²SCAN single point with band energies (46 atoms, 48 k-points, bands at 4 k-points): 8 s on 16 vCPUs (AMD EPYC).", "Our DFT code, r²SCAN DFPT Γ-point phonons, permittivity and Born charges with their ground state (46 atoms, 24 k-points, further k-points of its own for the field's response): 65 s on 16 vCPUs (AMD EPYC).", "pydefect, finite-size charge corrections, 8 runs: 2 to 5 s each on 4 vCPUs (Intel Xeon), summing to 27 s.", "Its runs, timed or not, include those on the perfect crystal, and any on an element, but not those behind its hull of competing phases."]}}